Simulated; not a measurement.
{"formula": "HfTiCu4", "space_group": "Cmmm", "property": "electric field gradients and quadrupole couplings", "method": {"name": "r²SCAN", "program": "dft", "known_error": "In our tests on 74 crystals, none a known magnet or with a U, 83 quadrupole couplings lay typically 10% from the measured ones, but small ones can be far off, and in four salts with nearly degenerate d orbitals Fe's Mössbauer splittings were mostly 1.6 to 3 times too large."}, "notes": ["The gradients are for atoms at rest. Vzz is the tensor's principal value of largest size. A coupling is the size of eQVzz/h, for the isotope's tabulated quadrupole moment Q (Stone, IAEA, INDC(NDS)-0833, 2021). A site's number counts its element's sites in the structure's order.", "Spin–orbit coupling is left out, which can move the gradients at and beside Hf. In our tests it moved some heavy elements' by next to nothing, and Bi's in Bi₂Se₃ by over half.", "The gradients are those of the magnetic state, whose order, uneven filling of the orbitals or slight distortion can give a site a gradient or an asymmetry that the structure's symmetry forbids. Where it makes a site's atoms differ, the largest is given. An NQR line leaves out the hyperfine field of that order, which would split it.", "The remaining notes are on the crystal's structure and ground state.", "r²SCAN can give a metal moments that are too large, or that the real one lacks, and can choose the wrong order."], "caution": "Some of these results are doubtful; see the notes after them.", "values": {"sites": {"Hf": {"Vzz_1e21_V_per_m2": 6.98, "asymmetry": 0.19, "isotope": "177Hf", "quadrupole_coupling_size_MHz": 568, "highest_NQR_line_MHz": 121}, "Ti": {"Vzz_1e21_V_per_m2": 3.47, "asymmetry": 0.19, "isotope": "49Ti", "quadrupole_coupling_size_MHz": 20.7, "highest_NQR_line_MHz": 4.43}, "Cu1": {"Vzz_1e21_V_per_m2": 1.06, "asymmetry": 0.92, "Vzz_axis": "along b (along its bonds to Cu and Hf)", "isotope": "63Cu", "quadrupole_coupling_size_MHz": 5.62, "highest_NQR_line_MHz": 3.18}, "Cu2": {"Vzz_1e21_V_per_m2": 1.73, "asymmetry": 0.45, "Vzz_axis": "along b (towards a neighbouring Ti)", "isotope": "63Cu", "quadrupole_coupling_size_MHz": 9.18, "highest_NQR_line_MHz": 4.74}}}, "structure": {"cell": {"a": 4.527, "b": 8.26, "c": 4.516}, "sites": [["Hf", "2a", 0, 0, 0], ["Ti", "2c", 0.5, 0, 0.5], ["Cu", "4i", 0, 0.3264, 0], ["Cu", "4j", 0, 0.1796, 0.5]], "relaxed_in": "r²SCAN", "starting_structure": "a calculated one from the Alexandria database"}, "ground_state": {"method": "r²SCAN", "program": "dft", "energy_above_hull_meV_per_atom": 43, "magnetic_order": "antiferromagnetic"}, "notes_on_the_results": {"notes": ["By Löwdin's projections, Cu1's d orbitals hold 9.67 electrons, and dxy + dx²−y² − (dxz + dyz)/2 − dz² is +0.04, with z along the axis of Vzz; Cu2's d orbitals hold 9.68 electrons, and dxy + dx²−y² − (dxz + dyz)/2 − dz² is +0.04, with z along the axis of Vzz. These counts move charge from anions to cations, so they compare only between sites with like neighbours, and to about 0.03 electron. A positive imbalance makes Vzz more positive, but uneven p orbitals, which aren't counted, often outweigh it.", "At Hf and Ti, a coarser mesh of k-points may change the gradient by up to a quarter, or by 0.04 × 10²¹ V/m² where it is small.", "Where the asymmetry is near 1, Vzz's sign and axis say little."]}, "run_times": {"this_property": ["r²SCAN single point with electric field gradients, 2 runs (12 atoms, spin-polarised): 30 s (540 k-points) and 47 s (1,176 k-points) on 16 vCPUs (AMD EPYC).", "r²SCAN single point (12 atoms, 512 k-points, spin-polarised): 43 s on 16 vCPUs (AMD EPYC).", "Together these used 32 vCPU-minutes."]}}